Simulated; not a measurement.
{"formula": "BaPd(IO3)4", "space_group": "P1", "property": "relaxed structure and ground state", "method": {"name": "BLYP", "program": "dft", "in_general": "The crystal is relaxed with density functional theory in a plane-wave PAW code, using BLYP, a GGA functional, with spin. DFT starts from a learned potential's guess (PET-MAD or PET-OMat) where that lies near the starting structure, and from the starting structure too where the guess goes far. A few collinear magnetic orders are tried wherever a moment survives, and the relaxation keeps the starting symmetry unless such an order lowers it. All this is at 0 K, for perfectly ordered crystals, without zero-point energy, spin–orbit coupling, a Hubbard U or long-range dispersion forces."}, "structure": {"cell": {"a": 6.259, "b": 7.741, "c": 8.442, "alpha": 105.55, "beta": 96.06, "gamma": 112.2}, "sites": [["Ba", "1a", -0.0125, -0.0058, 0.0098], ["Pd", "1a", 0.2327, 1.0007, 0.4692], ["I", "1a", 0.3044, 0.7177, 0.7022], ["I", "1a", 0.2813, 0.6241, 0.1779], ["I", "1a", 0.5932, 0.3462, 0.8467], ["I", "1a", 0.6759, 0.2898, 0.3336], ["O", "1a", 0.0157, 0.386, 0.0846], ["O", "1a", 0.1083, 0.8181, 0.6071], ["O", "1a", 0.1047, 0.7743, 0.2442], ["O", "1a", 0.1853, 0.7286, 0.8935], ["O", "1a", 0.3103, 0.2364, 0.6791], ["O", "1a", 0.3451, 0.1816, 0.3285], ["O", "1a", 0.3957, 0.6141, 0.3818], ["O", "1a", 0.4519, 0.2884, 0.019], ["O", "1a", 0.587, 0.9416, 0.781], ["O", "1a", 0.6307, 0.6038, 0.8969], ["O", "1a", 0.7104, 0.0618, 0.2371], ["O", "1a", 0.8098, 0.3567, 0.5573]], "relaxed_in": "BLYP", "starting_structure": "a measured one from the Crystallography Open Database", "before_relaxation": {"space_group": "P1", "cell": {"a": 5.753, "b": 7.33, "c": 8.119, "alpha": 105.49, "beta": 94.39, "gamma": 112.42}, "sites": [["Ba", "1a", 0, 0, 0], ["Pd", "1a", 0.2128, 0.9973, 0.4757], ["I", "1a", 0.2985, 0.6913, 0.6889], ["I", "1a", 0.3077, 0.6441, 0.1756], ["I", "1a", 0.6072, 0.3428, 0.8489], ["I", "1a", 0.6821, 0.307, 0.3455], ["O", "1a", 0.0314, 0.3975, 0.0949], ["O", "1a", 0.0744, 0.7745, 0.5884], ["O", "1a", 0.1074, 0.7906, 0.2329], ["O", "1a", 0.1694, 0.6942, 0.8845], ["O", "1a", 0.2884, 0.212, 0.7066], ["O", "1a", 0.3424, 0.2166, 0.3568], ["O", "1a", 0.4244, 0.6466, 0.3865], ["O", "1a", 0.4844, 0.3097, 0.0453], ["O", "1a", 0.5784, 0.938, 0.7711], ["O", "1a", 0.6264, 0.6029, 0.8772], ["O", "1a", 0.6944, 0.0628, 0.227], ["O", "1a", 0.8134, 0.3406, 0.5641]]}}, "values": {"volume_Å3_per_atom": 19.72, "density_g_per_cm3": 4.41, "formation_energy_eV_per_atom": -0.624, "band_gap_eV": 1.82, "least_direct_gap_eV": 1.84, "magnetic_order": "none"}, "measured": ["Measured at an unlisted temperature: a = 5.753 Å, b = 7.330 Å, c = 8.119 Å, α = 105.49°, β = 94.39° and γ = 112.42° (Sun et al., Inorganic Chemistry, 2010; COD 4316840). The relaxed volume is 18.8% larger. In the measured cell, the relaxed fractional coordinates put the farthest atom 0.32 Å from its measured place. One I atom's 3 nearest O in the measured crystal lie at a mean of 1.81 Å, and in the relaxed one the same atoms lie at a mean of 1.86 Å. Either the calculation or the measurement may be at fault, since published coordinates are often much less sure than the cell."], "notes_on_the_results": {"notes": ["Relaxed BaPd(IO₃)₄: space group P1, 18 atoms in the primitive cell, 19.72 Å³ per atom, 4.41 g/cm³", "Neighbours: Ba has 9 O (8 at 2.80 to 3.13 and 1 at 3.58 Å) [1 more O at 4.07 Å]. Pd has 4 O (1 at 2.03, 1 at 2.04 and 2 at 2.05 Å) [PdO₄ square, angles 86 to 94°]. I1, I2, I3 and I4 have 3 O at 1.83 to 1.91 Å [IO₃ trigonal pyramid]. O1, O4, O8, O9, O10 and O11 have 1 I at 1.84 to 1.85 Å and 1 Ba at 2.80 to 2.91 Å. O2 has 1 I at 1.90 Å, 1 Pd at 2.05 Å (I–O–Pd 120°) and 1 Ba at 3.58 Å. O3 and O6 have 1 I at 1.91 Å, 1 Pd at 2.04 to 2.05 Å (I–O–Pd 117 to 119°) and 1 Ba at 2.92 to 3.13 Å. O5 has 1 I at 1.88 Å and 1 Pd at 2.03 Å (I–O–Pd 122°). O7 and O12 have 1 I at 1.83 Å. The shortest Ba–Pd distance is 4.00 Å.", "Formation energy: −0.624 eV per atom, from bcc Ba (space group Im-3m), fcc Pd (space group Fm-3m, ferromagnetic in BLYP, unlike the real metal), solid I₂ (space group Cmce) and O₂ molecules.", "Magnetism: no moments survive from a start with parallel spins.", "Band gap (BLYP): 1.82 eV, indirect, from the zone-boundary point k = (0, 0, 0.5) to the zone-boundary point k = (0.5, 0, −0.5). The least direct gap is 1.84 eV, at the zone-boundary point k = (0.5, 0, −0.5). Here k is in the reciprocal axes of the conventional cell."]}, "run_times": {"this_calculation": ["BLYP single point (18 atoms, 36 k-points, spin-polarised): 45 s on 4 vCPUs (Intel Xeon).", "BLYP single point (18 atoms, 120 k-points): 21 s on 16 vCPUs (Intel Xeon).", "BLYP relaxation, 2 runs (18 atoms, 36 k-points): 8 s (2 steps) and 20 s (9 steps) on 16 vCPUs (AMD EPYC).", "BLYP single point with band energies, 2 runs (18 atoms, 36 k-points): 18 s (bands at 140 k-points) and 23 s (bands at 45 k-points) on 16 vCPUs.", "Together these used 27 vCPU-minutes."]}}